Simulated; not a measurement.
{"formula": "LaYMg14", "space_group": "Amm2", "property": "orbital make-up of the electronic states", "method": {"name": "r²SCAN, with Löwdin's projections of the states", "program": "our DFT code", "known_error": "In our tests on 61 crystals, our DFT code and VASP agreed within 0.05 eV on a centre and 1 point on a share nine times in ten, but another choice of orbitals often changes a share by 10 to 60% of itself, and typically moves a centre by 0.1 eV, or by 0.3 for an early metal's d and 0.7 for a metal's p."}, "notes": ["Our DFT code projects the states on free atoms' orbitals, made orthogonal by Löwdin's method, and our own script averages over energy, so counts and shares are approximate.", "A shell's centre is the mean energy of the middle 80% of its filled states, over all its element's atoms, and its marks are the means around their 10% and 90% points. Its count includes its share of the bonds, so a formally empty shell has one too.", "Energies are from the Fermi level, and states are counted down to −12 eV, or −17 for La 5d and Y 4d. A shell may have gaps between its marks, so its centre is a mean and needn't be a level. Weight in a distant band can pull a mark far out, and the centre too.", "Densities of states are of both spins, and are converged to about 5%, except beside narrow peaks and in dips. Those at the Fermi level are averaged over about 0.1 eV, so beside a steep edge they take in its tail.", "The d shells of La and Y are wide enough to take in part of the neighbours' states, so their weight in the filled states and at the Fermi level can be too high.", "The f shell of La is empty in the free atom, so its count is mixed in from other states, and its weight in the filled states and at the Fermi level depends much on the projection."], "caution": "Some of these results are doubtful; see the notes after them.", "structure": {"cell": {"a": 10.459, "b": 7.049, "c": 10.718}, "sites": [["La", "2a", 0, 0, 0], ["Y", "2a", 0, 0, 0.4974], ["Mg", "2b", 0.5, 0, 0.4257], ["Mg", "2b", 0.5, 0, 0.9263], ["Mg", "4c", 0.2457, 0, 0.7411], ["Mg", "4c", 0.2463, 0, 0.2452], ["Mg", "4d", 0, 0.249, 0.7499], ["Mg", "4e", 0.5, 0.249, 0.6827], ["Mg", "8f", 0.2683, 0.2492, 0.4913]], "relaxed_in": "r²SCAN", "starting_structure": "a calculated one from the Alexandria database"}, "values": {"filled_shells": {"La 5d": {"electrons_per_atom": 3.6, "centre_eV": -1.21, "lower_mark_eV": -3.2, "upper_mark_eV": -0.2}, "La 4f": {"electrons_per_atom": 0.1, "centre_eV": -0.85, "lower_mark_eV": -2.3, "upper_mark_eV": -0.1}, "Y 4d": {"electrons_per_atom": 2.7, "centre_eV": -1.2, "lower_mark_eV": -3.1, "upper_mark_eV": -0.2}}, "states_at_the_fermi_level_per_eV_per_atom": 0.53, "mean_states_per_eV_per_atom_in_ranges_from_the_fermi_level": {"−1.5 to 0 eV": 0.53, "−0.3 to 0 eV": 0.54, "0 to 0.3 eV": 0.51, "0 to 1.5 eV": 0.52}, "shares_at_the_fermi_level_percent": {"La 5d": 20, "Y 4d": 17, "La 4f": 1, "the rest": 63}, "states_at_the_fermi_level_per_eV_per_atom_of_its_element": {"La 5d": 1.69, "La 4f": 0.09, "Y 4d": 1.42}}, "ground_state": {"method": "r²SCAN", "program": "our DFT code", "energy_above_hull_meV_per_atom": 99, "magnetic_order": "none"}, "notes_on_the_results": {"notes": ["Within 1.5 eV of the Fermi level the density of states, per eV and atom and averaged over about 0.1 eV, is highest (0.65) at +0.90 eV. Within 1.5 eV of the Fermi level it is lowest (0.41) at the lower end of that range.", "The rest of the states lies in shells that aren't named, such as most elements' outer s, or in no orbital, as between the atoms. At the Fermi level it is so large that the named shells are a poor description. Most metals' empty p shells aren't projected on, so their neighbours' counts and shares take in part of that weight.", "The remaining notes are on the crystal's structure and ground state.", "Started from a learned potential's guess instead, DFT relaxes the crystal into another form, with space group P4/mmm and 24.36 Å³ per atom, which is 56 meV per atom lower, and which the energy above the hull doesn't count."]}, "run_times": {"this_property": ["Our DFT code, r²SCAN single point with density of states (16 atoms, 144 k-points, 847-point k-mesh for the density of states): 2.0 min on 16 vCPUs (Intel Xeon)."]}}